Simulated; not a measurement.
{"formula": "UO2(O2)·4H2O", "space_group": "C2/c", "property": "effective masses", "method": {"name": "r²SCAN+rVV10 without spin–orbit coupling or phonons, as the bare bands' conductivity masses, averaged over each edge's carriers at 300 K", "program": "The DFT code and BoltzTraP2 26.3.1"}, "notes": ["A carrier's mass is the harmonic mean over directions.", "The distance to the next band is the least at one k-point, among the states within 0.1 eV of the edge.", "A density-of-states mass gives the effective density of states at 300 K, and can lie under the conductivity mass where a band isn't parabolic.", "Values are capped at 50 mₑ. A heavier mass is only rough, and the interpolation's noise can make it far too light.", "In reality an actinide's 5f bands are much changed by spin–orbit coupling and by correlation, which are left out, so the figures for any edge that is made of them are only a rough guide.", "Coordinates of k are in the reciprocal axes of the conventional cell.", "The remaining notes are on the crystal's structure and ground state.", "Where empty 5f levels set the gap, that in r²SCAN+rVV10 can be far narrower than a hybrid functional's, and we haven't tested it against measurement.", "With spin–orbit coupling a gap in r²SCAN+rVV10 is usually too narrow, so it needn't be nearer the real one than the gap without."], "caution": "Some of these results are doubtful; see the notes after them.", "structure": {"cell": {"a": 13.683, "b": 6.575, "c": 8.521, "beta": 123.86}, "sites": [["U", "4a", 0, 0, 0], ["O", "8f", 0.0167, 0.2564, 0.086], ["O", "8f", 0.0634, 0.1187, 0.8063], ["O", "8f", 0.1589, 0.4884, 0.955], ["O", "8f", 0.2084, 0.0621, 0.674], ["H", "8f", 0.0971, 0.4161, 0.4305], ["H", "8f", 0.1187, 0.3597, 0.8945], ["H", "8f", 0.2594, -0.0452, 0.1261], ["H", "8f", 0.2408, 0.4566, 0.1871]], "relaxed_in": "r²SCAN+rVV10", "starting_structure": "a measured one from the Crystallography Open Database"}, "values": {"electron_mass_mₑ": 15, "electron_masses_by_direction_mₑ": {"along c": 5.1, "normal to the bc plane": "over 50", "along b": "over 50"}, "electron_density_of_states_mass_mₑ": 22, "effective_density_of_conduction_states_at_300_K_per_cm3": 2.7e+21, "conduction_bottom_at": "zone-boundary point k = (0.5, 0.5, 0)", "distance_to_the_next_conduction_band_eV": 0.0, "hole_mass_mₑ": 24, "hole_masses_by_direction_mₑ": {"along c": 8.6, "along b": "over 50", "normal to the bc plane": "over 50"}, "hole_density_of_states_mass_mₑ": 21, "effective_density_of_valence_states_at_300_K_per_cm3": 2.5e+21, "valence_top_at": "zone-boundary point k = (0.5, 0.5, 0)", "distance_to_the_next_valence_band_eV": 0.0}, "ground_state": {"method": "r²SCAN+rVV10", "program": "dft", "energy_above_hull_meV_per_atom": 18, "magnetic_order": "none"}, "notes_on_the_results": {"notes": ["Electrons, whose edge lies at the zone-boundary point k = (0.5, 0.5, 0): 5.09 mₑ along c, 8200 normal to the bc plane and over 8700 along b, with a harmonic mean of 15.2. Their density-of-states mass, with all bands and valleys, is 22.5 mₑ. At the edge's own wavevector, the next band lies 0.08 eV higher. Among the states within 0.1 eV of the edge, that vertical distance falls to zero.", "Holes, whose edge lies at the zone-boundary point k = (0.5, 0.5, 0): 8.58 mₑ along c, 150 along b and 400 normal to the bc plane, with a harmonic mean of 23.9. Their density-of-states mass, with all bands and valleys, is 21.4 mₑ. At the edge's own wavevector, the next band lies 0.18 eV lower. Among the states within 0.1 eV of the edge, that vertical distance falls to zero.", "With spin–orbit coupling the conduction bottom is at Γ, so the electrons' masses may differ from these."], "on_the_method": {"known_error": "We have no test on bands as narrow as its electrons' and holes', whose masses depend strongly on the functional, and whose real carriers often hop as small polarons."}}, "run_times": {"this_property": ["r²SCAN+rVV10 single point with band energies, 6 runs (34 atoms, 36 k-points): from 15 s (bands at 22 k-points) to 38 s (bands at 320 k-points) on 16 vCPUs (AMD EPYC), summing to 2.5 min.", "BoltzTraP2, band interpolation and Boltzmann transport (34 atoms, 8 bands, 334 irreducible k-points): 6 s on 4 vCPUs (Intel Xeon).", "Together these used 40 vCPU-minutes."]}}